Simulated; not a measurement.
{"formula": "CaZn2", "space_group": "Imma", "property": "surface energy and work function", "of": {"face": "(1 1 0)", "termination": "Zn, with Ca at 0.72 Å beneath it as cut"}, "method": {"name": "r²SCAN on a slab", "program": "our DFT code", "known_error": "In our r²SCAN tests, work functions were 0.2 eV too low on average and up to 0.7 (37 faces of 16 crystals), and five elements' mean surface energies within 21% of measurement; compounds' are untested."}, "notes": ["The surface stress is rough: in our test on one face of a metal, it went from 0.8 to 1.9 N/m with the mesh and the thickness.", "The cut breaks 31.2 Ca–Zn (3.09 to 3.33 Å), 9.4 Zn–Zn (2.61 Å) and 6.2 Ca–Ca (3.72 to 3.74 Å) bonds per nm², for the two new faces together.", "The slab is bare and stoichiometric. A learned potential (PET-OMat) chose its cut and starting positions, from which r²SCAN relaxed it. A reconstruction may have been missed, and no other thickness was tried."], "caution": "The crystal's structure or ground state is in some doubt; see the notes after the results.", "structure": {"cell": {"a": 4.536, "b": 7.329, "c": 7.44}, "sites": [["Ca", "4e", 0, 0.25, 0.0516], ["Zn", "8h", 0, 0.0636, 0.6636]], "relaxed_in": "r²SCAN", "starting_structure": "a calculated one from the Materials Project", "slab": {"atoms": 24, "thickness_A": 15.4, "surface_cell": {"a": 5.69, "b": 5.69, "gamma": 81.6}}}, "values": {"surface_energy_J_per_m2": 1.06, "work_function_eV": 3.26, "tensile_surface_stress_averaged_over_directions_N_per_m": 0.6, "outer_atoms_move_out_from_slab_middle_A": {"Zn": -0.27}}, "ground_state": {"method": "r²SCAN", "program": "our DFT code", "energy_above_hull_meV_per_atom": 0, "magnetic_order": "none"}, "notes_on_the_results": {"notes": ["The remaining notes are on the crystal's structure and ground state.", "Only estimates put some other structures of this formula higher, so one may still be lower. They rest on stored DFT results in ABINIT's r²SCAN, shifted by a fit to the scale of our DFT code's r²SCAN. Only the shift depends on structures that a learned potential relaxed."]}, "run_times": {"this_property": ["The learned potential PET-OMat, first guess at the structure, which DFT may not use (6 atoms): 9 s on 4 vCPUs (Intel Xeon).", "The learned potential PET-OMat, screening and relaxations of candidate slabs, 3 runs (at most 112 atoms): from 51 s (1 face) to 2.4 min (12 faces) on 16 vCPUs (AMD EPYC), summing to 4.1 min.", "Our DFT code, r²SCAN relaxation in a fixed cell (18 atoms, 64 k-points, cell with vacuum, 3 steps): 3 s on one H100 GPU.", "Our DFT code, r²SCAN relaxation in a fixed cell, 2 runs (24 atoms, 49 k-points, cell with vacuum): 20 s (3 steps) and 28 s (4 steps) on 16 vCPUs (AMD EPYC).", "Our DFT code, r²SCAN single point (18 atoms, 144 k-points, cell with vacuum): 90 s on 4 vCPUs (Intel Xeon Platinum 8488C).", "Our DFT code, r²SCAN single point, 5 runs: from 14 s (6 atoms, 1,700 k-points) to 44 s (24 atoms, 100 k-points, cell with vacuum) on 16 vCPUs, summing to 2.3 min.", "Together these used 2.0 vCPU-hours and 3 s of an H100.", "These runs were for 3 cuts of its faces together."]}}